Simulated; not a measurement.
{"formula": "Nb3Rh2Ir", "space_group": "P4/mmm", "property": "orbital make-up of the electronic states", "method": {"name": "r²SCAN, with Löwdin's projections of the states", "program": "our DFT code", "known_error": "In our tests on 61 crystals, our DFT code and VASP agreed within 0.05 eV on a centre and 1 point on a share nine times in ten, but another choice of orbitals often changes a share by 10 to 60% of itself, and typically moves a centre by 0.1 eV, or by 0.3 for an early metal's d and 0.7 for a metal's p."}, "notes": ["Our DFT code projects the states on free atoms' orbitals, made orthogonal by Löwdin's method, and our own script averages over energy, so counts and shares are approximate.", "A shell's centre is the mean energy of the middle 80% of its filled states, over all its element's atoms, and its marks are the means around their 10% and 90% points. Its count includes its share of the bonds, so a formally empty shell has one too.", "Energies are from the Fermi level, and states are counted down to −12 eV, or −17 for Nb 4d. A shell may have gaps between its marks, so its centre is a mean and needn't be a level. Weight in a distant band can pull a mark far out, and the centre too.", "Densities of states are of both spins, and are converged to about 5%, except beside narrow peaks and in dips. Those at the Fermi level are averaged over about 0.1 eV, so beside a steep edge they take in its tail.", "The rest of the states lies in shells that aren't named, such as most elements' outer s, or in no orbital, as between the atoms. Most metals' empty p shells aren't projected on, so their neighbours' counts and shares take in part of that weight.", "These states are calculated without spin–orbit coupling, which would split Ir 5d."], "structure": {"cell": {"a": 2.853, "c": 11.571}, "sites": [["Nb", "1a", 0, 0, 0], ["Nb", "2g", 0, 0, 0.3331], ["Rh", "2h", 0.5, 0.5, 0.1652], ["Ir", "1d", 0.5, 0.5, 0.5]], "relaxed_in": "r²SCAN", "starting_structure": "a calculated one from the Alexandria database"}, "values": {"filled_shells": {"Nb 4d": {"electrons_per_atom": 4.1, "centre_eV": -2.54, "lower_mark_eV": -5.0, "upper_mark_eV": -0.4}, "Rh 4d": {"electrons_per_atom": 8.2, "centre_eV": -2.95, "lower_mark_eV": -4.6, "upper_mark_eV": -1.1}, "Ir 5d": {"electrons_per_atom": 7.8, "centre_eV": -3.3, "lower_mark_eV": -5.2, "upper_mark_eV": -1.1}}, "states_at_the_fermi_level_per_eV_per_atom": 0.79, "mean_states_per_eV_per_atom_in_ranges_from_the_fermi_level": {"−1.5 to 0 eV": 1.02, "−0.3 to 0 eV": 0.82, "0 to 0.3 eV": 0.79, "0 to 1.5 eV": 0.64}, "shares_at_the_fermi_level_percent": {"Nb 4d": 61, "Rh 4d": 19, "Ir 5d": 8, "the rest": 12}, "states_at_the_fermi_level_per_eV_per_atom_of_its_element": {"Nb 4d": 0.96, "Rh 4d": 0.44, "Ir 5d": 0.4}}, "ground_state": {"method": "r²SCAN", "program": "our DFT code", "energy_above_hull_meV_per_atom": 41, "magnetic_order": "none"}, "notes_on_the_results": {"notes": ["Within 1.5 eV of the Fermi level the density of states, per eV and atom and averaged over about 0.1 eV, is highest (1.32) at −0.75 eV. Within 1.5 eV of the Fermi level it is lowest (0.50) at +0.70 eV."]}, "run_times": {"this_property": ["Our DFT code, r²SCAN single point with density of states (6 atoms, 432 k-points, 3,174-point k-mesh for the density of states): 24 s on 4 vCPUs (AMD EPYC)."]}}